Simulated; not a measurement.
{"formula": "Ba5PdO", "space_group": "C2/c", "property": "Bader charges", "method": {"name": "r²SCAN, with Bader's analysis of the density", "program": "our DFT code", "known_error": "In our tests on over 100 crystals, our DFT code's and VASP's mean charges of an element differed by 0.01 e in the median, and by about 0.3 e at most, in perchlorates, where our DFT code's match a calculation with all the electrons."}, "notes": ["Sites are numbered by element in the order of the structure's list, and are given only where an element's atoms differ by 0.05 e or more.", "A Bader charge is not an oxidation state: in a salt it's usually smaller, and in an alloy it also counts how the atoms share the space.", "Our own script averages the atoms' charges, and gives any maximum of the density on a bond between two like atoms of a non-metal or metalloid to those atoms.", "Electrons between the atoms, as in an electride, count as an atom's unless the density has a maximum there."], "values": {"mean_charges_e": {"Ba": 0.68, "Pd": -1.92, "O": -1.5}, "charges_of_unlike_sites_e": {"Ba1": 0.64, "Ba2": 0.68, "Ba3": 0.71}, "mean_basin_volumes_Å3": {"Ba": 56.0, "Pd": 53.3, "O": 20.2}}, "structure": {"cell": {"a": 11.989, "b": 11.385, "c": 11.882, "beta": 119.33}, "sites": [["Ba", "4e", 0, 0.6688, 0.25], ["Ba", "8f", 0.1015, 0.2804, 0.1572], ["Ba", "8f", 0.1678, 0.0267, 0.4319], ["Pd", "4c", 0.25, 0.25, 0], ["O", "4e", 0, 0.1443, 0.25]], "relaxed_in": "r²SCAN", "starting_structure": "a calculated one from the Alexandria database"}, "ground_state": {"method": "r²SCAN", "program": "our DFT code", "energy_above_hull_meV_per_atom": 46, "magnetic_order": "none"}, "run_times": {"this_property": ["Our DFT code, r²SCAN single point with Bader charges (14 atoms, 144 k-points): 27 s on 16 vCPUs (AMD EPYC)."]}}